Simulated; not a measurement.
{"formula": "BiCuNpO6", "space_group": "Cc", "property": "Bader charges", "method": {"name": "r²SCAN+U (U = 3 eV on Cu), with Bader's analysis of the density", "program": "our DFT code", "known_error": "In our tests on over 100 crystals, our DFT code's and VASP's mean charges of an element differed by 0.01 e in the median, and by about 0.3 e at most, in perchlorates, where our DFT code's match a calculation with all the electrons."}, "notes": ["Sites are numbered by element in the order of the structure's list, and are given only where an element's atoms differ by 0.05 e or more.", "A Bader charge is not an oxidation state: in a salt it's usually smaller, and in an alloy it also counts how the atoms share the space.", "Our own script averages the atoms' charges, and gives any maximum of the density on a bond between two like atoms of a non-metal or metalloid to those atoms.", "The values leave out spin–orbit coupling.", "The remaining notes are on the crystal's structure and ground state.", "In our tests on ten oxides and oxychlorides of divalent Cu, the gap in r²SCAN with a U missed measured ones by 0.4 eV on average, and was from 1.0 too narrow to 0.4 too wide.", "With spin–orbit coupling a gap in r²SCAN+U is usually too narrow, so it needn't be nearer the real one than the gap without.", "r²SCAN+U can choose the wrong magnetic order, or give one to a crystal that really has none.", "Where Cu is beyond divalent, the gap and the moments can be false: r²SCAN with a U gave both to LaCuO₃, whose films are paramagnetic metals (Wang et al., arXiv:2504.07369, 2025).", "With a U, an order of the d orbitals can distort a crystal far more than it really does."], "caution": "The crystal's structure or ground state is in some doubt; see the notes after the results.", "values": {"mean_charges_e": {"Bi": 2.11, "Cu": 1.24, "Np": 2.91, "O": -1.04}, "charges_of_unlike_sites_e": {"O1": -0.98, "O2": -1.07, "O3": -1.07, "O4": -1.08, "O5": -1.05, "O6": -1.0}, "mean_basin_volumes_Å3": {"Bi": 17.9, "Cu": 9.4, "Np": 13.2, "O": 14.1}}, "structure": {"cell": {"a": 5.569, "b": 8.943, "c": 10.051, "beta": 92.5}, "sites": [["Bi", "4a", 0, 0.0019, 0], ["Cu", "4a", 0.0224, 0.3166, 0.7497], ["Np", "4a", 0.0139, 0.3451, 0.2483], ["O", "4a", 0.1541, 0.1964, 0.3642], ["O", "4a", 0.16, 0.4844, 0.8647], ["O", "4a", 0.1959, 0.1625, 0.8507], ["O", "4a", 0.3319, 0.3339, 0.1461], ["O", "4a", 0.3639, 0.3068, 0.6229], ["O", "4a", 0.3851, 0.0129, 0.1413]], "relaxed_in": "r²SCAN+U (U = 3 eV on Cu)", "starting_structure": "a calculated one from the Alexandria database"}, "ground_state": {"method": "r²SCAN+U", "program": "our DFT code", "energy_above_hull_meV_per_atom": 90, "magnetic_order": "antiferromagnetic"}, "notes_on_the_results": {"notes": ["The remaining notes are on the crystal's structure and ground state.", "The crystal's relaxation began in space group P-31c with 18 atoms in the primitive cell, and didn't keep that symmetry.", "The ground state's band edges weren't searched for again with spin–orbit coupling, so its gap with that may be too wide."]}, "run_times": {"this_property": ["Our DFT code, r²SCAN+U single point with Bader charges (36 atoms, 90 k-points, spin-polarised): 4.3 min on 16 vCPUs (Intel Xeon)."]}}